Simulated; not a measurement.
{"formula": "C12H36Cl3CrO6S6", "space_group": "R-3", "property": "band gap", "method": {"name": "HSE06, without phonons or spin–orbit coupling", "program": "dft", "known_error": "In our tests on 44 magnetic insulators of 3d metals, HSE06 missed the measured gap, mostly an edge of absorption, by 0.7 eV on average, and was usually too wide."}, "notes": ["Excitations within a partly filled d shell can absorb light far below this gap.", "Coordinates of k are in the reciprocal axes of the conventional cell.", "The remaining notes are on the crystal's structure and ground state.", "r²SCAN+rVV10 can choose the wrong magnetic order, or give one to a crystal that really has none."], "caution": "The crystal's structure or ground state is in some doubt; see the notes after the results.", "structure": {"cell": {"a": 10.494, "c": 20.639}, "sites": [["Cr", "3a", 0, 0, 0], ["H", "18f", 0.0175, 0.2544, 0.6809], ["H", "18f", 0.0147, 0.8047, 0.1871], ["H", "18f", 0.0429, 0.6275, 0.4833], ["H", "18f", 0.0488, 0.4368, 0.9588], ["H", "18f", 0.0345, 0.2602, 0.4925], ["H", "18f", 0.0448, 0.8539, 0.3909], ["C", "18f", 0.0153, 0.7474, 0.3693], ["C", "18f", 0.0235, 0.7247, 0.1561], ["O", "18f", 0.0416, 0.1725, 0.9463], ["S", "18f", 0.0543, 0.5801, 0.7456], ["Cl", "3b", 0, 0, 0.5], ["Cl", "6c", 0, 0, 0.2501]], "relaxed_in": "r²SCAN+rVV10", "starting_structure": "a measured one from the Crystallography Open Database"}, "values": {"band_gap_eV": 4.78, "gap_type": "direct", "valence_top_at": "Γ", "conduction_bottom_at": "Γ", "least_direct_gap_eV": 4.78}, "ground_state": {"method": "r²SCAN+rVV10", "program": "dft", "energy_above_hull_meV_per_atom": 128, "band_gap_eV": 3.44, "magnetic_order": "ferromagnetic", "kind_of_order_is_decided_in_this_method": false}, "notes_on_the_results": {"notes": ["Both edges belong to the majority spin.", "The conduction bands are as low at the zone-boundary point k = (0, 0.5, 1), to within 0.01 eV.", "The remaining notes are on the crystal's structure and ground state.", "The magnetic order is undecided, since the lowest states are too close to rank with confidence. The spins lie 9.2 Å or more apart and hardly couple, so they would be paramagnetic at all but the lowest temperatures."]}, "run_times": {"this_property": ["HSE06 single point with band energies (64 atoms, 9 k-points, bands at 4 k-points, spin-polarised): 3.1 min on 16 vCPUs (Intel Xeon)."]}}